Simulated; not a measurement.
{"formula": "Rb3KO2", "space_group": "C2/m", "property": "orbital make-up of the electronic states", "method": {"name": "r²SCAN+rVV10, with Löwdin's projections of the states", "program": "our DFT code", "known_error": "In our tests on 61 crystals, our DFT code and VASP agreed within 0.05 eV on a centre and 1 point on a share nine times in ten, but another choice of orbitals often changes a share by 10 to 60% of itself, and typically moves a centre by 0.1 eV, or by 0.3 for an early metal's d and 0.7 for a metal's p."}, "notes": ["Our DFT code projects the states on free atoms' orbitals, made orthogonal by Löwdin's method, and our own script averages over energy, so counts and shares are approximate.", "A shell's centre is the mean energy of the middle 80% of its filled states, over all its element's atoms, and its marks are the means around their 10% and 90% points. Its count includes its share of the bonds, so a formally empty shell has one too.", "What a shell has below the lowest energy that is counted, as in the 2s bands of N, O and F, is left out, so its count can be short.", "Energies are from the valence-band top, and states are counted down to −12 eV, or −17 for Rb 4p and K 3p. A shell may have gaps between its marks, so its centre is a mean and needn't be a level. Weight in a distant band can pull a mark far out, and the centre too.", "The shares of the highest filled and the lowest empty state are means over any states that are degenerate with them. Those within 0.3 eV can differ, since a flatter band nearby can outweigh that state.", "These states are calculated without spin–orbit coupling, which would split Rb 4p.", "The remaining notes are on the crystal's structure and ground state.", "The gap in r²SCAN+rVV10 is typically 20 to 30% too narrow, by our tests."], "caution": "Some of these results are doubtful; see the notes after them.", "structure": {"cell": {"a": 15.519, "b": 4.652, "c": 8.122, "beta": 100.35}, "sites": [["Rb", "4i", 0.0588, 0, 0.1916], ["Rb", "4i", 0.1871, 0, 0.5648], ["Rb", "4i", 0.3162, 0, 0.9414], ["K", "4i", 0.4378, 0, 0.3185], ["O", "4i", 0.1247, 0, 0.8677], ["O", "4i", 0.3821, 0, 0.6193]], "relaxed_in": "r²SCAN+rVV10", "starting_structure": "a calculated one from the Alexandria database"}, "values": {"filled_shells": {"Rb 4p": {"electrons_per_atom": 6.0, "centre_eV": -10.98, "lower_mark_eV": -11.6, "upper_mark_eV": -10.4}, "K 3p": {"electrons_per_atom": 6.0, "centre_eV": -13.65, "lower_mark_eV": -13.9, "upper_mark_eV": -13.4}, "O 2p": {"electrons_per_atom": 5.4, "centre_eV": -0.33, "lower_mark_eV": -0.7, "upper_mark_eV": -0.1}}, "shares_within_0.3_eV_of_the_valence_band_top_percent": {"O 2p": 93, "the rest": 7}, "shares_within_0.3_eV_of_the_conduction_band_bottom_percent": {"O 2p": 4, "the rest": 96}, "shares_of_the_highest_filled_state_percent": {"O 2p": 95, "the rest": 5}, "shares_of_the_lowest_empty_state_percent": {"the rest": 100}}, "ground_state": {"method": "r²SCAN+rVV10", "program": "our DFT code", "energy_above_hull_meV_per_atom": 7, "magnetic_order": "none"}, "notes_on_the_results": {"notes": ["The highest energy at which Rb 4p holds most of the states is −10.14 eV, and the next band begins 9.25 eV above that. The highest energy at which K 3p holds most of the states is −13.39 eV, and the next band begins 1.55 eV above that.", "The rest of the states lies in shells that aren't named, such as most elements' outer s, or in no orbital, as between the atoms. At the conduction-band bottom it is so large that the named shells are a poor description. Most metals' empty p shells aren't projected on, so their neighbours' counts and shares take in part of that weight.", "The remaining notes are on the crystal's structure and ground state.", "The crystal's relaxation moved far from the starting structure."]}, "run_times": {"this_property": ["Our DFT code, r²SCAN+rVV10 single point with density of states (12 atoms, 144 k-points, 1,183-point k-mesh for the density of states): 33 s on 16 vCPUs (AMD EPYC)."]}}